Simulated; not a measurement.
{"formula": "Li2In2GeSe6", "space_group": "Cc", "property": "spin–orbit splittings at the band edges", "method": {"name": "r²SCAN with spin–orbit coupling", "program": "dft", "known_error": "In our tests on 11 semiconductors with no atom heavier than tellurium, r²SCAN's split-off energies were typically 5% under the measured ones (in Carrier and Wei, arXiv:cond-mat/0403409), while its gaps are usually too narrow, and its spin splittings have had only one test against measurement (Sakano et al., arXiv:1205.3005)."}, "notes": ["The bands, and so the gap, were made self-consistent with spin–orbit coupling, with no atom moved.", "Coordinates of k are in the reciprocal axes of the conventional cell.", "The remaining notes are on the crystal's structure and ground state.", "The gap in r²SCAN+rVV10 is typically 20 to 30% too narrow, by our tests."], "values": {"r²SCAN_gap_without_the_coupling_eV": 1.65, "r²SCAN_gap_with_the_coupling_eV": 1.6, "valence_top_at": "near k = (0, 0.04, 0)", "conduction_bottom_at": "Γ", "valence_spin_splitting_meV": 7, "valence_spin_splitting_coefficient_α_eV_Å": 0.15, "conduction_spin_splitting_meV": 0, "conduction_spin_splitting_coefficient_α_eV_Å": 0.06}, "measured": ["Measured: band gap 2.3 eV (powder).", "Measured: band gap 2.3 eV."], "structure": {"cell": {"a": 12.762, "b": 7.449, "c": 12.694, "beta": 110.04}, "sites": [["Li", "4a", 0, 0.1005, 0], ["Li", "4a", 0.211, 0.2947, 0.6676], ["In", "4a", 0.0234, 0.4068, 0.3142], ["In", "4a", 0.3458, 0.0702, 0.0102], ["Ge", "4a", 0.275, 0.2336, 0.2517], ["Se", "4a", 0.0182, 0.2549, 0.4971], ["Se", "4a", 0.1965, 0.2623, 0.0577], ["Se", "4a", 0.2031, 0.9775, 0.3061], ["Se", "4a", 0.2299, 0.4859, 0.3371], ["Se", "4a", 0.3972, 0.2301, 0.6235], ["Se", "4a", 0.4684, 0.2491, 0.3031]], "relaxed_in": "r²SCAN+rVV10", "starting_structure": "a measured one from the Crystallography Open Database"}, "ground_state": {"method": "r²SCAN+rVV10", "program": "dft", "energy_above_hull_meV_per_atom": 5, "magnetic_order": "none"}, "notes_on_the_results": {"notes": ["Without the coupling, neither edge is a threefold level that lies clear of the other bands, so no split-off energy is given.", "Spins at the valence edge: the band's two branches lie 6.7 meV apart. The edge lies 0.035 Å⁻¹ from Γ, where time reversal makes them meet, and 1.0 meV higher than the band there. Near Γ they part by 2αk, with a linear coefficient α of 0.15 eV Å along [2 0 1], 0.09 along [0 1 0], and next to nothing at right angles to both. The edge's offset is partly in a direction with less splitting, and parts the levels only as 0.022 Å⁻¹ would at the largest α. The spins mix Rashba's pattern with Dresselhaus's. Their component along any one axis makes up at most 82% of their squared length, with each direction of k weighted by its splitting squared. But the spin–orbit field that splits the branches keeps less to one axis than the spins do, since they follow it more fully along some axes than along others. The field's share, which is the largest α² over the sum of α² along α's three principal axes, is 71%, and counts as the overall share. Rashba's pattern makes up 65% of the spins' squared length, with the same weights.", "Spins at the conduction edge: the band's two branches lie within 1 meV of each other. Near Γ they part by 2αk, with a linear coefficient α of 0.06 eV Å roughly along [1 0 1], under 0.05 along [0 1 0], and next to nothing at right angles to both. The spins turn the opposite way to k as k goes round the point, in Dresselhaus's pattern. Their component along any one axis makes up at most 59% of their squared length, with each direction of k weighted by its splitting squared. Rashba's pattern makes up 9% of the spins' squared length, with the same weights."]}, "run_times": {"this_property": ["r²SCAN single point (22 atoms, 18 k-points): 15 s on 4 vCPUs (AMD EPYC).", "r²SCAN single point (22 atoms, 75 k-points): 26 s on 16 vCPUs (Intel Xeon).", "r²SCAN single point with band energies, 2 runs (22 atoms, 18 k-points): 19 s (bands at 15 k-points) and 37 s (bands at 54 k-points) on 16 vCPUs (Intel Xeon).", "r²SCAN single point with band energies (22 atoms, 18 k-points, bands at 5 k-points): 19 s on 4 vCPUs (AMD EPYC).", "r²SCAN+SOC single point with band energies (22 atoms, 18 k-points, with a search for the band edges over many further k-points): 2.0 min on 16 vCPUs (AMD EPYC).", "Together these used 57 vCPU-minutes."]}}